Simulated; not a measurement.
{"series": "XPS lines: Impurities in place of O at interface 2, in a stack of orthorhombic Hf₀.₅Zr₀.₅O₂ between TiN(111) electrodes with 5.6 more O per nm², by the element", "what_changes": "the element. The atom with the hole differs too, as each member says", "about": "These values are gathered from the members' own records, and the series may have further members that aren't given here. A pair of members is compared in the methods that have both. The methods disagree on it if two put it in opposite orders, each by more than any stated margin, and it's otherwise too close to tell if one is within that margin. Signs are counted likewise. A percentage is null where the mean size is within the margin. Agreement between methods doesn't show that they're right.", "quantities": [{"quantity": "the change that the defect makes in an atom's O 1s binding energy, in eV", "methods_and_checks": ["XPS binding energies by ΔSCF in VASP 6.6.1, with plane waves to 420 eV and PAW potentials, in the meta-GGA r²SCAN, the meta-GGA LAK and the GGA PBEsol, each self-consistent. A binding energy is the total energy with one core electron taken from one atom, less the ground state's, with the atoms held. The valence electrons relax about the hole. The hole is spherical and has no spin, and the other core electrons are frozen, so there are no multiplets, spin–orbit splittings, satellites or widths. The structures were relaxed beforehand in our DFT code's r²SCAN. The runs have the one k-point (¼, ¼, 0), 0.2 eV of Gaussian smearing and no spin. The electron goes to the Fermi level, so the cell stays neutral. The hole's periodic images are removed by this study's own model of a Gaussian charge between grounded plates, with the oxide's calculated optical permittivity. The metal's electrons screen the hole, partly on its own atom, whose gain is counted in the bands within about 1 eV of the Fermi level. Holes are made only in the metal and within about 5.5 Å of it, since in so small a cell a further one and its images can pull the oxide's conduction band down to the Fermi level. The defect has the lowest form that a search found near its site, from starts that were built by rule or proposed by learned potentials. It's named as it was built, and its bonds show what it became. Only a few of the added and near atoms have a hole. Most near ones were picked for a bond to an added atom or for the largest change of their potential in our DFT code, so they aren't typical. The Fermi level sets its charge. Its own images are removed by that model too, with the static permittivity and a charge that is fitted to the far atoms' levels. Each binding energy is calculated as a difference from the same line in a gas, and put on an absolute scale by the measured O 1s at 539.9 eV in H₂O (as given in Huang, J. Chem. Theory Comput., 20, 7990, 2024). A shift uses no measured value. Against measurements, this study's HSE06 values (r²SCAN's at metals) were off on average by 0.32 eV (28.4%) in 55 shifts of atoms at interfaces or defects (with the right sign in 50 of the 51 of 0.3 eV or more), 0.33 eV (12.1%) in 16 shifts between layers (with the right sign in 16 of the 16 of 0.3 eV or more) and 0.42 eV (42% of a typical shift of 1 eV) in 38 lines counted from another element's or from a metal's Fermi level. Our marks are 25% with nine right signs in ten for each of the first two groups, and 0.5 eV for the third. By those, the first misses. Without GeO₂'s values, whose miss led us to change Ge's PAW file, the first group was 0.29 eV (26.6%) off, and the first misses. 49 more measured values have no calculated one. A measured peak's assignment to a bonding is itself often inferred, and some were measured on another shell, as Ga's and Ge's 3d. Of the shifts in the first two groups, O's 12 were 0.50 eV (32.1%) off. As a test of the frozen core, HSE06's shifts between gas molecules were set against all-electron ΔSCF in PySCF: O 1s was, on average over 15 shifts, 0.02 eV (1%) off. Each value is one atom's, in one small model, and atoms of one bonding differ by a few tenths of an eV in a glass. The core is frozen but for the hole."], "members": [{"member": "C in place of O (built at O351), 1.4 Å outside the electrode's outer plane at interface 2: O355, 3.0 Å from the defect's centre, with bonds to three Ti and two Zr", "r²SCAN": -0.19, "LAK": -0.19, "PBEsol": -0.17}, {"member": "Cl in place of O (built at O351), 1.6 Å into the orthorhombic Hf₀.₅Zr₀.₅O₂ from the electrode's outer plane at interface 2: O366, 3.3 Å from the defect's centre, with bonds to three Ti and two Zr", "r²SCAN": 0.26, "LAK": 0.25, "PBEsol": 0.24}, {"member": "F in place of O (built at O351), 1.3 Å outside the electrode's outer plane at interface 2: O356, 2.9 Å from the defect's centre, with bonds to three Ti and two Zr", "r²SCAN": 0.13, "LAK": 0.12, "PBEsol": 0.12}, {"member": "H in place of O (built at O351), 1.2 Å outside the electrode's outer plane at interface 2: O366, 2.9 Å from the defect's centre, with bonds to three Ti and two Zr", "r²SCAN": 0.07, "LAK": 0.05, "PBEsol": 0.08}, {"member": "N in place of O (built at O351), 1.3 Å outside the electrode's outer plane at interface 2: O355, 3.0 Å from the defect's centre, with bonds to three Ti and two Zr", "r²SCAN": -0.09, "LAK": -0.08, "PBEsol": -0.09}], "agreement": {"margin": 0.1, "all methods": {"on_each_member's_sign": {"agree": 3, "disagree": 0, "too_close_to_tell": 2}, "on_each_pair's_order": {"agree": 8, "disagree": 0, "too_close_to_tell": 2}}, "LAK against r²SCAN": {"on_each_member's_sign": {"agree": 3, "disagree": 0, "too_close_to_tell": 2}, "on_each_pair's_order": {"agree": 8, "disagree": 0, "too_close_to_tell": 2}, "mean_difference": -0.006, "mean_absolute_difference_as_percent_of_the_mean_size": 6.8, "mean_absolute_difference_in_changes_between_members_as_percent_of_their_mean_size": 6.2}, "PBEsol against r²SCAN": {"on_each_member's_sign": {"agree": 3, "disagree": 0, "too_close_to_tell": 2}, "on_each_pair's_order": {"agree": 8, "disagree": 0, "too_close_to_tell": 2}, "mean_difference": 0.0, "mean_absolute_difference_as_percent_of_the_mean_size": 8.1, "mean_absolute_difference_in_changes_between_members_as_percent_of_their_mean_size": 8.9}}}, {"quantity": "the change that the defect makes in an atom's Ti 2p binding energy, in eV", "methods_and_checks": ["XPS binding energies by ΔSCF in VASP 6.6.1, with plane waves to 420 eV and PAW potentials, in the meta-GGA r²SCAN, the meta-GGA LAK and the GGA PBEsol, each self-consistent. A binding energy is the total energy with one core electron taken from one atom, less the ground state's, with the atoms held. The valence electrons relax about the hole. The hole is spherical and has no spin, and the other core electrons are frozen, so there are no multiplets, spin–orbit splittings, satellites or widths. The structures were relaxed beforehand in our DFT code's r²SCAN. The runs have the one k-point (¼, ¼, 0), 0.2 eV of Gaussian smearing and no spin. The electron goes to the Fermi level, so the cell stays neutral. The hole's periodic images are removed by this study's own model of a Gaussian charge between grounded plates, with the oxide's calculated optical permittivity. The metal's electrons screen the hole, partly on its own atom, whose gain is counted in the bands within about 1 eV of the Fermi level. Holes are made only in the metal and within about 5.5 Å of it, since in so small a cell a further one and its images can pull the oxide's conduction band down to the Fermi level. The defect has the lowest form that a search found near its site, from starts that were built by rule or proposed by learned potentials. It's named as it was built, and its bonds show what it became. Only a few of the added and near atoms have a hole. Most near ones were picked for a bond to an added atom or for the largest change of their potential in our DFT code, so they aren't typical. The Fermi level sets its charge. Its own images are removed by that model too, with the static permittivity and a charge that is fitted to the far atoms' levels. Each binding energy is calculated as a difference from the same line in a gas, and put on an absolute scale by the measured Ti 2p₃/₂ at 465.4 eV in TiCl₄ (as given in Kahk, Faraday Discuss., 236, 364, 2022). A shift uses no measured value. Against measurements, this study's HSE06 values (r²SCAN's at metals) were off on average by 0.32 eV (28.4%) in 55 shifts of atoms at interfaces or defects (with the right sign in 50 of the 51 of 0.3 eV or more), 0.33 eV (12.1%) in 16 shifts between layers (with the right sign in 16 of the 16 of 0.3 eV or more) and 0.42 eV (42% of a typical shift of 1 eV) in 38 lines counted from another element's or from a metal's Fermi level. Our marks are 25% with nine right signs in ten for each of the first two groups, and 0.5 eV for the third. By those, the first misses. Without GeO₂'s values, whose miss led us to change Ge's PAW file, the first group was 0.29 eV (26.6%) off, and the first misses. 49 more measured values have no calculated one. A measured peak's assignment to a bonding is itself often inferred, and some were measured on another shell, as Ga's and Ge's 3d. As a test of the frozen core, HSE06's shifts between gas molecules were set against all-electron ΔSCF in PySCF: Ti 2p was, in one shift, 0.29 eV (7%) too large. Each value is one atom's, in one small model, and atoms of one bonding differ by a few tenths of an eV in a glass. The core is frozen but for the hole."], "members": [{"member": "C in place of O (built at O351), 1.4 Å outside the electrode's outer plane at interface 2: Ti11, bonded to the added C, with bonds to three N, two O and one C", "r²SCAN": -0.02, "LAK": 0.01, "PBEsol": -0.07}, {"member": "Cl in place of O (built at O351), 1.6 Å into the orthorhombic Hf₀.₅Zr₀.₅O₂ from the electrode's outer plane at interface 2: Ti11, bonded to the added Cl, with bonds to three N, two O and one Cl", "r²SCAN": -0.41, "LAK": -0.42, "PBEsol": -0.38}, {"member": "F in place of O (built at O351), 1.3 Å outside the electrode's outer plane at interface 2: Ti11, bonded to the added F, with bonds to three N, two O and one F", "r²SCAN": -0.22, "LAK": -0.23, "PBEsol": -0.21}, {"member": "H in place of O (built at O351), 1.2 Å outside the electrode's outer plane at interface 2: Ti12, bonded to the added H, with bonds to three N, two O and one H", "r²SCAN": -0.31, "LAK": -0.31, "PBEsol": -0.3}, {"member": "N in place of O (built at O351), 1.3 Å outside the electrode's outer plane at interface 2: Ti12, bonded to the added N, with bonds to four N and two O", "r²SCAN": 0.01, "LAK": 0.02, "PBEsol": 0.0}], "agreement": {"margin": 0.1, "all methods": {"on_each_member's_sign": {"agree": 3, "disagree": 0, "too_close_to_tell": 2}, "on_each_pair's_order": {"agree": 7, "disagree": 0, "too_close_to_tell": 3}}, "LAK against r²SCAN": {"on_each_member's_sign": {"agree": 3, "disagree": 0, "too_close_to_tell": 2}, "on_each_pair's_order": {"agree": 7, "disagree": 0, "too_close_to_tell": 3}, "mean_difference": 0.004, "mean_absolute_difference_as_percent_of_the_mean_size": 6.2, "mean_absolute_difference_in_changes_between_members_as_percent_of_their_mean_size": 8.8}, "PBEsol against r²SCAN": {"on_each_member's_sign": {"agree": 3, "disagree": 0, "too_close_to_tell": 2}, "on_each_pair's_order": {"agree": 7, "disagree": 0, "too_close_to_tell": 3}, "mean_difference": -0.002, "mean_absolute_difference_as_percent_of_the_mean_size": 11.3, "mean_absolute_difference_in_changes_between_members_as_percent_of_their_mean_size": 15.9}}}, {"quantity": "the change that the defect makes in an atom's Zr 3d binding energy, in eV", "methods_and_checks": ["XPS binding energies by ΔSCF in VASP 6.6.1, with plane waves to 420 eV and PAW potentials, in the meta-GGA r²SCAN, the meta-GGA LAK and the GGA PBEsol, each self-consistent. A binding energy is the total energy with one core electron taken from one atom, less the ground state's, with the atoms held. The valence electrons relax about the hole. The hole is spherical and has no spin, and the other core electrons are frozen, so there are no multiplets, spin–orbit splittings, satellites or widths. The structures were relaxed beforehand in our DFT code's r²SCAN. The runs have the one k-point (¼, ¼, 0), 0.2 eV of Gaussian smearing and no spin. The electron goes to the Fermi level, so the cell stays neutral. The hole's periodic images are removed by this study's own model of a Gaussian charge between grounded plates, with the oxide's calculated optical permittivity. The metal's electrons screen the hole, partly on its own atom, whose gain is counted in the bands within about 1 eV of the Fermi level. Holes are made only in the metal and within about 5.5 Å of it, since in so small a cell a further one and its images can pull the oxide's conduction band down to the Fermi level. The defect has the lowest form that a search found near its site, from starts that were built by rule or proposed by learned potentials. It's named as it was built, and its bonds show what it became. Only a few of the added and near atoms have a hole. Most near ones were picked for a bond to an added atom or for the largest change of their potential in our DFT code, so they aren't typical. The Fermi level sets its charge. Its own images are removed by that model too, with the static permittivity and a charge that is fitted to the far atoms' levels. Each binding energy is calculated as a difference from the same line in a gas. A shift uses no measured value. Against measurements, this study's HSE06 values (r²SCAN's at metals) were off on average by 0.32 eV (28.4%) in 55 shifts of atoms at interfaces or defects (with the right sign in 50 of the 51 of 0.3 eV or more), 0.33 eV (12.1%) in 16 shifts between layers (with the right sign in 16 of the 16 of 0.3 eV or more) and 0.42 eV (42% of a typical shift of 1 eV) in 38 lines counted from another element's or from a metal's Fermi level. Our marks are 25% with nine right signs in ten for each of the first two groups, and 0.5 eV for the third. By those, the first misses. Without GeO₂'s values, whose miss led us to change Ge's PAW file, the first group was 0.29 eV (26.6%) off, and the first misses. 49 more measured values have no calculated one. A measured peak's assignment to a bonding is itself often inferred, and some were measured on another shell, as Ga's and Ge's 3d. As a test of the frozen core, HSE06's shifts between gas molecules were set against all-electron ΔSCF in PySCF: Zr 3d was, in one shift, 0.09 eV (4%) too large. Each value is one atom's, in one small model, and atoms of one bonding differ by a few tenths of an eV in a glass. The core is frozen but for the hole."], "members": [{"member": "C in place of O (built at O351), 1.4 Å outside the electrode's outer plane at interface 2: Zr339, bonded to the added C, with bonds to six O and one C", "note": "In r²SCAN and PBEsol the hole on Zr339 with the defect takes much of an electron from the metal, so its line is a well-screened state's, up to about 1 eV under the poorly screened one. In LAK and PBEsol the hole on Zr339 in the clean stack takes much of an electron from the metal, so its line is a well-screened state's, up to about 1 eV under the poorly screened one.", "PBEsol": -0.7}, {"member": "Cl in place of O (built at O351), 1.6 Å into the orthorhombic Hf₀.₅Zr₀.₅O₂ from the electrode's outer plane at interface 2: Zr339, bonded to the added Cl, with bonds to six O and one Cl", "note": "In PBEsol the hole on Zr339 with the defect takes much of an electron from the metal, so its line is a well-screened state's, up to about 1 eV under the poorly screened one. In LAK and PBEsol the hole on Zr339 in the clean stack takes much of an electron from the metal, so its line is a well-screened state's, up to about 1 eV under the poorly screened one.", "PBEsol": -0.21}, {"member": "F in place of O (built at O351), 1.3 Å outside the electrode's outer plane at interface 2: Zr339, bonded to the added F, with bonds to six O and one F", "note": "In PBEsol the hole on Zr339 with the defect takes much of an electron from the metal, so its line is a well-screened state's, up to about 1 eV under the poorly screened one. In LAK and PBEsol the hole on Zr339 in the clean stack takes much of an electron from the metal, so its line is a well-screened state's, up to about 1 eV under the poorly screened one.", "PBEsol": 0.07}, {"member": "H in place of O (built at O351), 1.2 Å outside the electrode's outer plane at interface 2: Zr339, bonded to the added H, with bonds to six O and one H", "note": "In PBEsol the hole on Zr339 with the defect takes much of an electron from the metal, so its line is a well-screened state's, up to about 1 eV under the poorly screened one. In LAK and PBEsol the hole on Zr339 in the clean stack takes much of an electron from the metal, so its line is a well-screened state's, up to about 1 eV under the poorly screened one.", "PBEsol": -0.38}, {"member": "N in place of O (built at O351), 1.3 Å outside the electrode's outer plane at interface 2: Zr339, bonded to the added N, with bonds to six O and one N", "note": "In r²SCAN and PBEsol the hole on Zr339 with the defect takes much of an electron from the metal, so its line is a well-screened state's, up to about 1 eV under the poorly screened one. In LAK and PBEsol the hole on Zr339 in the clean stack takes much of an electron from the metal, so its line is a well-screened state's, up to about 1 eV under the poorly screened one.", "PBEsol": -0.37}]}]}